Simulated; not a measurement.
{"formula": "C12H8MnN2O4", "space_group": "C2/c", "property": "phonon spectrum", "method": {"name": "harmonic phonons by finite displacements in r²SCAN+rVV10", "program": "The DFT code for the forces and phonopy 4.13 for the interpolation, with our own scripts for the force constants and sums", "known_error": "In our tests of r²SCAN on magnetic insulators, mostly with a U, the highest optical frequency at Γ, without any longitudinal shift, was typically 1% from the measured one and at worst 35% (17 crystals), and the entropy, which lacks the spins' part, up to 22% too low (4)."}, "notes": ["The force constants are from frozen waves at 6 distinct wavevectors, on a superlattice that is at least 17 Å across.", "The LO–TO splitting is from Born charges and ε∞ found by perturbation theory with PBEsol+U, on the crystal as relaxed in PBEsol+U, with a U of 3.9 eV on Mn, so the longitudinal modes and the highest frequency are less sure than the rest.", "The sums over the modes are given whether or not the crystal survives to each temperature, and leave out anharmonicity, thermal expansion and the spins' part.", "An instability between the calculated wavevectors could be missed, as could a weak one to a uniform strain.", "The Debye temperature is that of a Debye spectrum with the same mean frequency, and can lie far from the usual one, which rests on the sound waves.", "The dispersion's lines are in the reciprocal axes of the conventional cell, and run from Γ up to the wave that doubles the primitive cell. A point with * is interpolated, which is least sure for the lowest branches, and can make a real mode imaginary. At ζ = 0 the longitudinal modes have their shift for that direction. Only the lowest and the highest modes are listed, and … stands for the rest.", "Wavevectors q are in the reciprocal axes of the conventional cell.", "The remaining notes are on the crystal's structure and ground state.", "Without a U, the gap in r²SCAN+rVV10 of a compound with moments on an open d shell can be several times too narrow.", "r²SCAN+rVV10 can choose the wrong magnetic order, or give one to a crystal that really has none."], "caution": "Some of these results are doubtful; see the notes after them.", "values": {"has_imaginary_modes": null, "highest_frequency_cm-1": 3251, "optical_frequencies_at_gamma_cm-1": [39, 48, 63, 64, 79, 82, 92, 102, 104, 106, 125, 125, 125, 135, 142, 145, 146, 151, 153, 158, 158, 166, 177, 180, 184, 187, 189, 194, 200, 207, 207, 243, 246, 246, 250, 255, 266, 269, 271, 392, 396, 402, 407, 408, 410, 415, 419, 441, 442, 445, 446, 548, 549, 550, 564, 646, 646, 646, 651, 703, 703, 703, 708, 713, 720, 723, 724, 757, 761, 761, 761, 840, 842, 846, 847, 848, 855, 855, 856, 959, 962, 963, 973, 983, 983, 983, 995, 1025, 1025, 1032, 1036, 1047, 1048, 1050, 1054, 1067, 1067, 1069, 1071, 1131, 1133, 1133, 1134, 1173, 1176, 1180, 1182, 1215, 1222, 1223, 1227, 1319, 1322, 1322, 1322, 1334, 1340, 1340, 1342, 1389, 1391, 1393, 1394, 1442, 1447, 1447, 1451, 1497, 1497, 1498, 1499, 1577, 1578, 1587, 1601, 1607, 1611, 1616, 1619, 1626, 1626, 1634, 1656, 3179, 3179, 3180, 3180, 3188, 3188, 3189, 3189, 3227, 3228, 3228, 3228, 3246, 3246, 3250, 3251], "frequencies_at_zone_boundary_cm-1": {"q = (1/2, 1/2, 1/2)": [20, 38, 47, 58, 64, 67, 78, 79, 84, 85, 95, 106, 113, 118, 123, 133, 137, 138, 146, 148, 155, 157, 157, 168, 171, 171, 173, 176, 189, 198, 198, 199, 200, 214, 229, 238, 252, 255, 260, 265, 269, 273, 398, 400, 401, 404, 406, 409, 415, 420, 441, 443, 444, 445, 545, 553, 555, 560, 646, 647, 647, 649, 703, 703, 706, 708, 718, 720, 721, 723, 755, 759, 760, 767, 842, 843, 846, 848, 849, 851, 852, 860, 959, 962, 964, 967, 983, 986, 987, 991, 1027, 1029, 1030, 1032, 1048, 1048, 1051, 1054, 1067, 1069, 1069, 1070, 1131, 1132, 1134, 1135, 1173, 1175, 1181, 1182, 1215, 1222, 1222, 1229, 1321, 1321, 1322, 1322, 1335, 1338, 1340, 1341, 1384, 1394, 1394, 1398, 1445, 1447, 1447, 1451, 1497, 1498, 1498, 1499, 1578, 1586, 1599, 1600, 1610, 1612, 1617, 1620, 1629, 1629, 1638, 1647, 3179, 3179, 3180, 3180, 3188, 3189, 3189, 3189, 3227, 3227, 3228, 3228, 3247, 3247, 3251, 3251], "q = (1/2, 1/2, 0)": [29, 49, 50, 51, 55, 73, 73, 74, 89, 97, 102, 106, 109, 114, 127, 130, 132, 135, 139, 144, 153, 153, 164, 165, 169, 174, 176, 178, 185, 192, 195, 200, 204, 216, 233, 235, 246, 264, 264, 264, 268, 271, 398, 399, 403, 404, 409, 413, 413, 416, 442, 442, 443, 446, 548, 550, 554, 561, 646, 646, 649, 649, 702, 705, 706, 707, 717, 719, 721, 725, 757, 757, 763, 763, 843, 844, 847, 848, 849, 851, 854, 856, 961, 962, 965, 966, 982, 986, 989, 990, 1028, 1029, 1031, 1032, 1047, 1048, 1051, 1053, 1067, 1068, 1070, 1070, 1131, 1132, 1134, 1134, 1174, 1176, 1180, 1181, 1216, 1216, 1226, 1229, 1320, 1321, 1322, 1323, 1336, 1336, 1340, 1341, 1387, 1389, 1399, 1401, 1444, 1446, 1449, 1450, 1496, 1497, 1499, 1500, 1577, 1583, 1584, 1601, 1608, 1609, 1615, 1620, 1626, 1627, 1633, 1661, 3179, 3179, 3180, 3180, 3188, 3188, 3189, 3189, 3227, 3228, 3228, 3228, 3247, 3247, 3251, 3251], "q = (0, 0, 1/2)": [32, 32, 47, 47, 52, 52, 72, 72, 81, 81, 97, 97, 118, 118, 129, 129, 136, 136, 145, 145, 155, 155, 163, 163, 171, 171, 180, 180, 191, 191, 198, 198, 206, 206, 242, 242, 249, 249, 266, 266, 269, 269, 397, 397, 404, 404, 408, 408, 416, 416, 442, 442, 445, 445, 547, 547, 560, 560, 647, 647, 648, 648, 704, 704, 706, 706, 716, 716, 725, 725, 757, 757, 762, 762, 844, 844, 847, 847, 849, 849, 855, 855, 961, 961, 966, 966, 982, 982, 992, 992, 1027, 1027, 1032, 1032, 1047, 1047, 1052, 1052, 1067, 1067, 1071, 1071, 1131, 1131, 1134, 1134, 1174, 1174, 1182, 1182, 1217, 1217, 1227, 1227, 1320, 1320, 1322, 1322, 1336, 1336, 1341, 1341, 1389, 1389, 1399, 1399, 1446, 1446, 1449, 1449, 1497, 1497, 1499, 1499, 1582, 1582, 1599, 1599, 1614, 1614, 1618, 1618, 1630, 1630, 1643, 1643, 3179, 3179, 3180, 3180, 3188, 3188, 3189, 3189, 3227, 3227, 3228, 3228, 3247, 3247, 3251, 3251], "q = (1, 0, 0)": [32, 46, 49, 55, 67, 70, 80, 85, 90, 95, 100, 107, 110, 122, 122, 129, 136, 141, 142, 154, 156, 159, 162, 166, 166, 171, 171, 185, 188, 192, 202, 202, 203, 206, 227, 227, 243, 260, 263, 265, 266, 272, 397, 399, 402, 404, 408, 410, 413, 422, 438, 442, 446, 449, 550, 553, 555, 556, 646, 646, 646, 651, 704, 705, 706, 708, 715, 716, 720, 730, 753, 756, 761, 772, 840, 843, 847, 848, 850, 851, 856, 857, 960, 963, 964, 966, 981, 984, 989, 992, 1027, 1027, 1031, 1034, 1046, 1049, 1051, 1052, 1066, 1067, 1069, 1072, 1131, 1133, 1133, 1135, 1173, 1175, 1180, 1182, 1212, 1220, 1226, 1229, 1320, 1321, 1321, 1324, 1335, 1338, 1339, 1341, 1384, 1390, 1391, 1415, 1442, 1448, 1449, 1450, 1495, 1497, 1499, 1501, 1575, 1579, 1589, 1599, 1607, 1609, 1615, 1621, 1625, 1629, 1630, 1659, 3179, 3179, 3180, 3180, 3188, 3189, 3189, 3189, 3227, 3228, 3228, 3228, 3246, 3247, 3250, 3251], "q = (1, 0, 1/2)": [44, 44, 52, 52, 64, 64, 83, 83, 93, 93, 109, 109, 121, 121, 124, 124, 138, 138, 146, 146, 153, 153, 160, 160, 172, 172, 177, 177, 187, 187, 203, 203, 212, 212, 224, 224, 254, 254, 265, 265, 269, 269, 395, 395, 405, 405, 410, 410, 417, 417, 441, 441, 447, 447, 551, 551, 556, 556, 646, 646, 649, 649, 703, 703, 706, 706, 716, 716, 724, 724, 758, 758, 762, 762, 844, 844, 849, 849, 850, 850, 855, 855, 959, 959, 969, 969, 982, 982, 990, 990, 1025, 1025, 1034, 1034, 1048, 1048, 1053, 1053, 1068, 1068, 1069, 1069, 1131, 1131, 1134, 1134, 1175, 1175, 1180, 1180, 1218, 1218, 1225, 1225, 1321, 1321, 1322, 1322, 1336, 1336, 1340, 1340, 1389, 1389, 1398, 1398, 1445, 1445, 1449, 1449, 1497, 1497, 1498, 1498, 1582, 1582, 1599, 1599, 1608, 1608, 1618, 1618, 1629, 1629, 1646, 1646, 3179, 3179, 3180, 3180, 3188, 3188, 3189, 3189, 3227, 3227, 3228, 3228, 3247, 3247, 3250, 3250]}, "dispersion_cm-1": {"(ζ, 0, 0)": {"ζ = 0": [0, 0, 0, 39, 48, 63, 64, 79, 82, 92, 102, 104, 106, 125, 125, 127, 135, 142, "…", 3228, 3247, 3247, 3250, 3251], "ζ = 1/2*": [29, 33, 45, 54, 65, 71, 79, 83, 84, 92, 104, 108, 108, 112, 119, "…", 3228, 3246, 3247, 3250, 3251], "ζ = 1": [32, 46, 49, 55, 67, 70, 80, 85, 90, 95, 100, 107, 110, 122, 122, "…", 3228, 3246, 3247, 3250, 3251]}, "(0, ζ, 0)": {"ζ = 0": [0, 0, 0, 39, 49, 63, 64, 79, 82, 92, 102, 105, 106, 125, 125, 125, 135, 142, "…", 3228, 3247, 3247, 3250, 3251], "ζ = 1/2*": [24, 47, 49, 55, 56, 68, 77, 78, 83, 89, 91, 102, 104, 124, 125, "…", 3228, 3246, 3247, 3251, 3251], "ζ = 1": [32, 46, 49, 55, 67, 70, 80, 85, 90, 95, 100, 107, 110, 122, 122, "…", 3228, 3246, 3247, 3250, 3251]}, "(0, 0, ζ)": {"ζ = 0": [0, 0, 0, 39, 48, 63, 64, 79, 82, 92, 102, 104, 106, 125, 125, 126, 135, 142, "…", 3228, 3247, 3247, 3250, 3251], "ζ = 1/4*": [14, 25, 35, 47, 48, 59, 69, 78, 78, 88, 98, 104, 105, 124, 126, 129, "…", 3228, 3247, 3247, 3251, 3251], "ζ = 1/2": [32, 32, 47, 47, 52, 52, 72, 72, 81, 81, 97, 97, 118, 118, 129, 129, 136, 136, 145, 145, 155, 155, 163, 163, 171, 171, 180, 180, 191, 191, "…", 3189, 3189, 3227, 3227, 3228, 3228, 3247, 3247, 3251, 3251]}}, "density_of_states": {"bin_width_cm-1": 200, "percent_of_modes": [19, 8, 9, 10, 10, 12, 9, 7, 5, 0, 0, 0, 0, 0, 0, 5, 5]}, "mean_frequency_cm-1": 1019, "mean_frequency_by_element_cm-1": {"N": 712, "H": 1679, "Mn": 175, "C": 878, "O": 487}, "debye_temperature_of_the_mean_frequency_K": 1955, "widest_gap_cm-1": 1512, "branch_groups": [{"branches": 42, "range_cm-1": [0, 274], "kinetic_energy_percent": {"C": 42, "O": 30, "Mn": 14}}, {"branches": 8, "range_cm-1": [392, 422], "kinetic_energy_percent": {"C": 50, "O": 28, "H": 15}}, {"branches": 4, "range_cm-1": [438, 449], "kinetic_energy_percent": {"C": 54, "N": 27, "H": 13}}, {"branches": 4, "range_cm-1": [545, 565], "kinetic_energy_percent": {"O": 53, "C": 38}}, {"branches": 4, "range_cm-1": [645, 651], "kinetic_energy_percent": {"C": 62, "N": 30}}, {"branches": 8, "range_cm-1": [702, 730], "kinetic_energy_percent": {"C": 55, "H": 21, "O": 14, "N": 11}}, {"branches": 4, "range_cm-1": [753, 772], "kinetic_energy_percent": {"C": 59, "H": 30}}, {"branches": 8, "range_cm-1": [840, 860], "kinetic_energy_percent": {"C": 48, "H": 23, "O": 21}}, {"branches": 4, "range_cm-1": [958, 973], "kinetic_energy_percent": {"H": 71, "C": 28}}, {"branches": 4, "range_cm-1": [981, 995], "kinetic_energy_percent": {"H": 64, "C": 35}}, {"branches": 4, "range_cm-1": [1025, 1036], "kinetic_energy_percent": {"H": 70, "C": 29}}, {"branches": 4, "range_cm-1": [1046, 1055], "kinetic_energy_percent": {"C": 70, "H": 20}}, {"branches": 4, "range_cm-1": [1066, 1072], "kinetic_energy_percent": {"C": 53, "H": 31, "N": 15}}, {"branches": 4, "range_cm-1": [1131, 1135], "kinetic_energy_percent": {"H": 65, "C": 28}}, {"branches": 4, "range_cm-1": [1173, 1182], "kinetic_energy_percent": {"C": 52, "H": 29, "O": 14}}, {"branches": 4, "range_cm-1": [1212, 1229], "kinetic_energy_percent": {"H": 70, "C": 29}}, {"branches": 4, "range_cm-1": [1319, 1324], "kinetic_energy_percent": {"C": 64, "N": 31}}, {"branches": 4, "range_cm-1": [1334, 1343], "kinetic_energy_percent": {"H": 74, "C": 24}}, {"branches": 4, "range_cm-1": [1384, 1421], "kinetic_energy_percent": {"C": 60, "O": 35}}, {"branches": 4, "range_cm-1": [1442, 1451], "kinetic_energy_percent": {"C": 47, "H": 36, "N": 15}}, {"branches": 4, "range_cm-1": [1495, 1501], "kinetic_energy_percent": {"C": 55, "H": 40}}, {"branches": 12, "range_cm-1": [1575, 1667], "kinetic_energy_percent": {"C": 79}}, {"branches": 4, "range_cm-1": [3179, 3180], "kinetic_energy_percent": {"H": 92}}, {"branches": 4, "range_cm-1": [3188, 3190], "kinetic_energy_percent": {"H": 91}}, {"branches": 4, "range_cm-1": [3227, 3228], "kinetic_energy_percent": {"H": 92}}, {"branches": 4, "range_cm-1": [3246, 3251], "kinetic_energy_percent": {"H": 92}}], "zero_point_energy_meV_per_atom": 189.5, "vibrational_free_energy_meV_per_atom": {"50 K": 189, "100 K": 188, "200 K": 182, "298 K": 173, "600 K": 123, "1000 K": 18}, "vibrational_entropy_J_per_K_mol_atoms": {"50 K": 1.2, "100 K": 3.5, "200 K": 7.6, "298 K": 11.1, "600 K": 20.3, "1000 K": 29.7}, "isochoric_heat_capacity_J_per_K_mol_atoms": {"50 K": 2.1, "100 K": 4.5, "200 K": 7.5, "298 K": 10.2, "600 K": 16.3, "1000 K": 20.2}, "isochoric_specific_heat_at_298_K_J_per_g_K": 0.916, "mean_on_site_force_constant_N_per_m": {"N": 615, "H": 234, "Mn": 120, "C": 811, "O": 408}, "rms_displacement_along_one_axis_at_298_K_Å": null, "rms_displacement_along_one_axis_at_0_K_Å": null, "rms_displacement_by_axis_at_298_K_Å": null}, "structure": {"cell": {"a": 15.105, "b": 8.691, "c": 8.784, "beta": 115.67}, "sites": [["N", "8f", 0.0934, 0.2261, 0.1619], ["H", "8f", 0.0167, 0.1784, 0.5729], ["H", "8f", 0.0914, 0.0392, 0.8253], ["H", "8f", 0.2123, 0.2617, 0.3883], ["H", "8f", 0.2286, 0.4857, 0.9783], ["Mn", "4e", 0, 0.3836, 0.25], ["C", "8f", 0.0607, 0.1643, 0.0073], ["C", "8f", 0.1217, 0.0875, 0.9514], ["C", "8f", 0.1391, 0.3864, 0.6531], ["C", "8f", 0.1891, 0.2103, 0.2653], ["C", "8f", 0.2205, 0.0725, 0.0592], ["C", "8f", 0.2447, 0.3669, 0.7784], ["O", "8f", 0.0803, 0.4358, 0.7074], ["O", "8f", 0.1173, 0.3488, 0.5019]], "relaxed_in": "r²SCAN+rVV10", "starting_structure": "a measured one from the Crystallography Open Database"}, "ground_state": {"method": "r²SCAN+rVV10", "program": "dft", "energy_above_hull_meV_per_atom": 212, "magnetic_order": "antiferromagnetic"}, "notes_on_the_results": {"notes": ["The mode of 20 cm⁻¹ at q = (1/2, 1/2, 1/2) is within the calculation's noise of zero, and so might be imaginary.", "The optical frequencies at Γ are without the shift of the longitudinal modes, which takes none above the highest.", "The zone's boundary is listed only where a wave doubles the cell. The softest mode there has 38% of its kinetic energy on C, 24% on O and 24% on Mn. H moves furthest.", "A mode at Γ or on the zone's boundary is too soft, beside the calculation's noise, to be sure of its frequency or that it's real, so the displacements are unsettled and may be far off, and the sums at 50 to 200 K are less sure than the rest.", "The forces are those of its calculated antiferromagnetic order at 0 K.", "The remaining notes are on the crystal's structure and ground state.", "Its volume ends 7% smaller and its cell's b ends 7% shorter than in the measured structure from which it began."]}, "run_times": {"this_property": ["r²SCAN+rVV10 single point, 368 runs (spin-polarised): from 23 s (54 atoms, 48 k-points) to 4.6 min (108 atoms, 24 k-points) on 16 vCPUs, summing to 6.4 h.", "PBEsol+U single point, 2 runs (54 atoms, spin-polarised): 15 s (3×3×3 k-mesh) and 37 s (60 k-points) on 16 vCPUs (AMD EPYC).", "PBEsol+U relaxation, 2 runs (54 atoms, spin-polarised): 19 s (18 k-points, 2 steps) and 59 s (3×3×3 k-mesh, 13 steps) on 16 vCPUs (AMD EPYC).", "PBEsol+U single point with band energies, 3 runs (54 atoms, 60 k-points, spin-polarised): from 46 s (bands at 17 k-points) to 1.7 min (bands at 69 k-points) on 16 vCPUs (AMD EPYC), summing to 3.7 min.", "PBEsol+U DFPT permittivity and Born charges with their ground state (54 atoms, 24 k-points, further k-points of its own for the field's response, spin-polarised): 83 s on 16 vCPUs (AMD EPYC).", "phonopy, phonon spectrum and thermal properties from given force constants (54 atoms): 50 s on 4 vCPUs (AMD EPYC).", "phonopy, phonon density of states from given force constants (54 atoms): 17 s on 4 vCPUs (AMD EPYC).", "phonopy, phonon dispersion from given force constants (54 atoms): 4 s on 4 vCPUs (AMD EPYC).", "Together these used 104 vCPU-hours."]}}